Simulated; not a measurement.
{"series": "Capture at the levels of C_Si–Ge_Si in β-Si₃N₄", "what_changes": "the charge", "about": "These values are gathered from the members' own records, and the series may have further members that aren't given here. A pair of members is compared in the methods that have both. The methods disagree on it if two put it in opposite orders, each by more than any stated margin, and it's otherwise too close to tell if one is within that margin. Signs are counted likewise. A percentage is null where the mean size is within the margin. Agreement between methods doesn't show that they're right.", "quantities": [{"quantity": "the level above the valence band, in eV", "methods_and_checks": ["DFT, in supercells of 120 to 224 sites, with the screened hybrid HSE06, r²SCAN with 1/ε∞ of exact exchange (DD-r²SCAN), the middle-range hybrid HISS and plain r²SCAN. Each has its own band edges and its own curves, along the line between the two charges' minima. A small v is a vacancy. HSE06's levels passed their lab check, missing 55 measured ones, mostly in Si, Ge and GaN, by 0.13 eV on average (10% of the gap), while HISS's and r²SCAN's failed it. HSE06's differences within a host missed by 0.14 eV, nearly their own mean size, its only three in oxides were about 0.4 eV too shallow, and no gate oxide or silicon nitride was checked."], "members": [{"member": "(+1/0)", "note": "Its own record has further notes.", "HSE06": 0.59, "DD-r²SCAN": 1.32, "HISS": 1.17}, {"member": "(0/-1)", "note": "Its own record has further notes.", "HSE06": 4.09, "DD-r²SCAN": 4.44, "HISS": 4.51, "r²SCAN": 3.33}, {"member": "(-1/-2)", "HSE06": 4.16, "DD-r²SCAN": 4.84, "HISS": 4.78, "r²SCAN": 3.6}]}, {"quantity": "the mean of the two charges' relaxation energies, in eV", "methods_and_checks": ["DFT, in supercells of 120 to 224 sites, with the screened hybrid HSE06, r²SCAN with 1/ε∞ of exact exchange (DD-r²SCAN), the middle-range hybrid HISS and plain r²SCAN. Each has its own band edges and its own curves, along the line between the two charges' minima. A small v is a vacancy. These missed their lab check: 20 in HSE06, mostly in GaN, were too large by 0.17 eV on average (53% of their mean), as an offset and not a factor, though changes within a host were good to 28%."], "members": [{"member": "(+1/0)", "note": "Its own record has further notes. HSE06's, DD-r²SCAN's, HISS's and r²SCAN's rest on an extended curve.", "HSE06": 1.47, "DD-r²SCAN": 1.55, "HISS": 1.65}, {"member": "(0/-1)", "note": "Its own record has further notes. HSE06's, DD-r²SCAN's, HISS's and r²SCAN's rest on an extended curve.", "HSE06": 1.81, "DD-r²SCAN": 2.01, "HISS": 2.12, "r²SCAN": 1.7}, {"member": "(-1/-2)", "HSE06": 1.62, "DD-r²SCAN": 1.79, "HISS": 1.82, "r²SCAN": 1.57}]}, {"quantity": "the classical barrier to capturing an electron, in eV, where the level is in the gap and the curves give one under 2.5", "methods_and_checks": ["DFT, in supercells of 120 to 224 sites, with the screened hybrid HSE06, r²SCAN with 1/ε∞ of exact exchange (DD-r²SCAN), the middle-range hybrid HISS and plain r²SCAN. Each has its own band edges and its own curves, along the line between the two charges' minima. A small v is a vacancy. These missed their lab check: half of 16 in HSE06 were 0.12 to 2.3 eV where the measured activation energy is under 0.09, so a high one doesn't show that the real capture is slow."], "members": [{"member": "(+1/0)", "note": "Its own record has further notes. HSE06's is not found, as the level stops moving."}, {"member": "(0/-1)", "note": "Its own record has further notes. HSE06's, DD-r²SCAN's, HISS's and r²SCAN's rest on an extended curve.", "HSE06": 0.05, "DD-r²SCAN": 0.0, "HISS": 0.06, "r²SCAN": 0.04}, {"member": "(-1/-2)", "HSE06": 0.02, "HISS": 0.03, "r²SCAN": 0.0}]}, {"quantity": "the classical barrier to capturing a hole, in eV, where the level is in the gap and the curves give one under 2.5", "methods_and_checks": ["DFT, in supercells of 120 to 224 sites, with the screened hybrid HSE06, r²SCAN with 1/ε∞ of exact exchange (DD-r²SCAN), the middle-range hybrid HISS and plain r²SCAN. Each has its own band edges and its own curves, along the line between the two charges' minima. A small v is a vacancy. These missed their lab check: half of 16 in HSE06 were 0.12 to 2.3 eV where the measured activation energy is under 0.09, so a high one doesn't show that the real capture is slow."], "members": [{"member": "(+1/0)", "note": "Its own record has further notes. HSE06's, DD-r²SCAN's, HISS's and r²SCAN's rest on an extended curve.", "DD-r²SCAN": 0.04}, {"member": "(0/-1)", "note": "Its own record has further notes. HSE06's is not found, as too few points count."}, {"member": "(-1/-2)", "note": "HSE06's, DD-r²SCAN's, HISS's and r²SCAN's rest on an extended curve."}]}]}